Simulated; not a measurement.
{"formula": "Sc", "space_group": "P6_3/mmc", "property": "plasma frequency and Fermi velocity", "method": {"name": "r²SCAN", "program": "The DFT code and BoltzTraP2 26.3.1", "known_error": "In our tests on 28 metals, its plasma frequencies missed the measured ones by 13% in the median and were mostly too high, most of all in the magnets Fe and FeSn, at 1.7 and 2.6 times the measured."}, "notes": ["BoltzTraP2 interpolated the bands from 400 irreducible k-points. The sums over the Fermi surface are at 300 K, without spin–orbit coupling. The plasma frequency is Drude's, unscreened. All electrons are taken to have one mean free path λ, which isn't calculated. Correlations that make electrons heavier are left out.", "These are the figures of the magnetic order that is given, and can change much with that order.", "The remaining notes are on the crystal's structure and ground state.", "A crystal with this formula and space group has been made, but this one began from another, predicted structure, and needn't have the same arrangement of atoms.", "r²SCAN can give a metal moments that are too large, or that the real one lacks, and can choose the wrong order."], "values": {"plasma_frequency_eV": 2.72, "rms_fermi_velocity_1e5_m_per_s": 2.61, "resistivity_times_mean_free_path_1e-16_ohm_m2": 17.6, "lowest_plasma_frequency_eV": 2.05, "highest_plasma_frequency_eV": 3.0, "resistivity_times_mean_free_path_along_best_axis_1e-16_ohm_m2": 14.9, "resistivity_times_mean_free_path_along_worst_axis_1e-16_ohm_m2": 28.0}, "structure": {"cell": {"a": 3.28, "c": 10.751}, "sites": [["Sc", "2a", 0, 0, 0], ["Sc", "2c", "1/3", "2/3", 0.25]], "relaxed_in": "r²SCAN", "starting_structure": "a calculated one from the Alexandria database"}, "ground_state": {"method": "r²SCAN", "program": "dft", "energy_above_hull_meV_per_atom": 34, "magnetic_order": "antiferromagnetic"}, "notes_on_the_results": {"notes": ["The plasma frequency is 3.00 eV in the ab plane and 2.05 along c, with a root mean square of 2.72. On their own k-mesh, these sums have 1.04 states per eV and atom at the Fermi level.", "The resistivity times λ is 14.9 × 10⁻¹⁶ Ω m² in the ab plane and 28.0 along c, with a harmonic mean of 17.6.", "The remaining notes are on the crystal's structure and ground state.", "Another structure of this formula, a measured one (COD 9011704) in space group P6_3/mmc too but with its atoms arranged differently, lies 34 meV per atom below the crystal."]}, "run_times": {"this_property": ["r²SCAN single point with band energies, 5 runs (4 atoms, 2,800 k-points, spin-polarised): from 20 s (bands at 72 k-points) to 27 s (bands at 320 k-points) on 16 vCPUs (AMD EPYC), summing to 1.9 min.", "BoltzTraP2, band interpolation and Boltzmann transport, 3 runs (4 atoms, 10 bands): from 4 s (72 irreducible k-points) to 5 s (400 irreducible k-points) on 4 vCPUs (AMD EPYC), summing to 14 s.", "Together these used 31 vCPU-minutes."]}}